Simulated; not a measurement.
{"formula": "LaCu2Sn2", "space_group": "P4/nmm", "property": "Mössbauer parameters", "of": {"nucleus": "119Sn"}, "method": {"name": "r²SCAN", "program": "dft", "known_error": "In our tests its isomer shifts missed 27 measured ones by 0.12 mm/s on average, and its splittings were typically a quarter off, and too large for tin(II)."}, "notes": ["The parameters are for atoms at rest. The splitting has the sign of eQVzz, for the excited nucleus's tabulated quadrupole moment Q of −132 mb (Stone, IAEA, INDC(NDS)-0833, 2021). A site's number counts its element's sites in the structure's order.", "The isomer shift is against CaSnO₃ or SnO₂, from the density at the nucleus by a straight line that is fitted to measured shifts. How well it ranks similar crystals hasn't been tested.", "Spin–orbit coupling is left out, which can move the gradients at and beside Sn. In our tests it moved some heavy elements' by next to nothing, and Bi's in Bi₂Se₃ by over half."], "caution": "The crystal's structure or ground state is in some doubt; see the notes after the results.", "structure": {"origin_choice": 2, "cell": {"a": 4.51, "c": 10.561}, "sites": [["La", "2c", 0.25, 0.25, 0.2389], ["Cu", "2a", 0.75, 0.25, 0], ["Cu", "2c", 0.25, 0.25, 0.6333], ["Sn", "2b", 0.75, 0.25, 0.5], ["Sn", "2c", 0.25, 0.25, 0.875]], "relaxed_in": "r²SCAN", "starting_structure": "a measured one from the Crystallography Open Database"}, "values": {"sites": {"Sn1": {"isomer_shift_mm_per_s": 1.95, "quadrupole_splitting_mm_per_s": 1.5, "Vzz_1e21_V_per_m2": -18.1, "asymmetry": 0, "Vzz_axis": "along c"}, "Sn2": {"isomer_shift_mm_per_s": 1.7, "quadrupole_splitting_mm_per_s": -0.19, "Vzz_1e21_V_per_m2": 2.3, "asymmetry": 0, "Vzz_axis": "along c (towards a neighbouring Cu)"}}, "mean_isomer_shift_mm_per_s": 1.82}, "ground_state": {"method": "r²SCAN", "program": "dft", "energy_above_hull_meV_per_atom": 0, "magnetic_order": "none"}, "notes_on_the_results": {"notes": ["At Sn2, a coarser mesh of k-points changes the quadrupole splitting by 0.02 mm/s.", "By Löwdin's projections, Sn1's valence shell holds 1.47 s and 2.97 p electrons, of which the p orbital along the axis of Vzz holds 1.17 electrons, and the two across it 0.90 each on average; Sn2's valence shell holds 1.44 s and 3.32 p electrons, of which the p orbital along the axis of Vzz holds 1.10 electrons, and the two across it 1.11 each on average. These counts move charge from anions to cations, so they compare only between sites with like neighbours, and to about 0.03 electron. They can explain a change of tens of percent in a gradient, but no smaller one. In a few test crystals an s electron was worth about +3.6 mm/s of shift, and a p electron −0.4.", "The remaining notes are on the crystal's structure and ground state.", "Learned potentials relaxed some other structures of this formula and put them higher, and DFT didn't calculate them, so one may still be lower."]}, "run_times": {"this_property": ["r²SCAN single point with electric field gradients (10 atoms, 1,960 k-points): 25 s on 16 vCPUs (Intel Xeon).", "r²SCAN single point with electric field gradients (10 atoms, 864 k-points): 52 s on 4 vCPUs (Intel Xeon).", "r²SCAN single point (10 atoms, 384 k-points): 48 s on 4 vCPUs (Intel Xeon).", "Together these used 13 vCPU-minutes."]}}